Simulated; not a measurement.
{"formula": "HgIn2Cl2", "space_group": "P2_1/m", "property": "band gap", "method": {"name": "HSE06, without phonons or spin–orbit coupling, but for the values that name the coupling", "program": "dft", "known_error": "In our tests HSE06 closed several narrow gaps, of up to 0.3 eV, and an optical one of 0.75 eV. A zero can also be false where the real crystal has a lower symmetry."}, "notes": ["The calculation keeps the crystal's symmetry, so it could miss a gap that needs orbitals or charges to order, or atoms to pair."], "caution": "The crystal's structure or ground state is in some doubt; see the notes after the results.", "structure": {"cell": {"a": 5.815, "b": 3.979, "c": 12.218, "beta": 97.44}, "sites": [["Hg", "2e", 0.1709, 0.25, 0.4692], ["In", "2e", 0.5757, 0.25, 0.6709], ["In", "2e", 0.8502, 0.25, 0.0774], ["Cl", "2e", 0.0778, 0.25, 0.7553], ["Cl", "2e", 0.3993, 0.25, 0.1608]], "relaxed_in": "r²SCAN+rVV10", "starting_structure": "a calculated one from the Alexandria database"}, "values": {"band_gap_eV": 0.0, "band_gap_with_spin_orbit_eV": 0.0}, "ground_state": {"method": "r²SCAN+rVV10", "program": "dft", "energy_above_hull_meV_per_atom": 57, "band_gap_eV": 0.0, "band_gap_with_spin_orbit_eV": 0.0, "magnetic_order": "none"}, "notes_on_the_results": {"notes": ["When HSE06 is made self-consistent with spin–orbit coupling, there is still no gap.", "The remaining notes are on the crystal's structure and ground state.", "The crystal's relaxation moved far from the starting structure."]}, "run_times": {"this_property": ["HSE06 single point with band energies (10 atoms, 70 k-points, bands at 5 k-points): 56 s on 16 vCPUs (Intel Xeon).", "r²SCAN+SOC single point with band energies (10 atoms, 120 k-points, with a search for the band edges over many further k-points): 21 s on 16 vCPUs (AMD EPYC).", "HSE06+SOC single point with band energies (10 atoms, 70 k-points, bands at 3 k-points): 4.6 min on 32 vCPUs (Intel Xeon).", "r²SCAN single point (10 atoms, 36 k-points): 14 s on 4 vCPUs (Intel Xeon).", "r²SCAN single point (10 atoms, 336 k-points): 8 s on 16 vCPUs (AMD EPYC).", "r²SCAN single point with band energies (10 atoms, 168 k-points, bands at 255 k-points): 18 s on 16 vCPUs (Intel Xeon).", "Together these used 2.9 vCPU-hours."]}}